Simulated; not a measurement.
{"formula": "KEr2CuSe4", "space_group": "Cmcm", "property": "effective masses", "method": {"name": "r²SCAN without spin–orbit coupling or phonons, as the bare bands' conductivity masses, averaged over each edge's carriers at 300 K", "program": "Our DFT code and BoltzTraP2 26.3.1", "known_error": "We have no test with 4f electrons in the core, and in our tests against HSE06 with spin–orbit coupling, r²SCAN's mean masses were 8% off for the electrons of 12 semiconductors and 13% off for the holes of nine, which were mostly too light."}, "notes": ["A carrier's mass is the harmonic mean over directions.", "The distance to the next band is the least at one k-point, among the states within 0.1 eV of the edge.", "Real 4f levels, which are left out, can lie within the gap, and then take the place of a band edge.", "Coordinates of k are in the reciprocal axes of the conventional cell.", "The remaining notes are on the crystal's structure and ground state.", "Er is calculated as trivalent, with its 4f electrons held in the core, so their moment and levels are left out. Its PAW file is pslibrary's, regenerated with an added f projector that was set by agreement with VASP.", "r²SCAN puts Cu's and Ag's filled d levels too high, so such a compound's gap is typically 0.6 to 1.1 eV too narrow, and can close."], "values": {"electron_mass_mₑ": 0.6, "electron_masses_by_direction_mₑ": {"along a": 0.27, "along b": 1.1, "along c": 2.8}, "electron_density_of_states_mass_mₑ": 0.96, "effective_density_of_conduction_states_at_300_K_per_cm3": 2.4e+19, "conduction_bottom_at": "zone-boundary point k = (0, 1, 0)", "distance_to_the_next_conduction_band_eV": 0.0, "hole_mass_mₑ": 0.71, "hole_masses_by_direction_mₑ": {"along a": 0.33, "along c": 1.2, "along b": 2.8}, "hole_density_of_states_mass_mₑ": 0.92, "effective_density_of_valence_states_at_300_K_per_cm3": 2.2e+19, "valence_top_at": "Γ", "distance_to_the_next_valence_band_eV": 0.08}, "structure": {"cell": {"a": 4.067, "b": 13.858, "c": 14.196}, "sites": [["K", "4c", 0, 0.1127, 0.25], ["Er", "8f", 0, 0.3657, 0.0648], ["Cu", "4c", 0, 0.8393, 0.25], ["Se", "4a", 0, 0, 0], ["Se", "4c", 0, 0.4356, 0.25], ["Se", "8f", 0, 0.265, 0.611]], "relaxed_in": "r²SCAN", "starting_structure": "a measured one from the Crystallography Open Database"}, "ground_state": {"method": "r²SCAN", "program": "our DFT code", "energy_above_hull_meV_per_atom": 0, "magnetic_order_without_4f_moments": "none"}, "run_times": {"this_property": ["Our DFT code, r²SCAN single point with band energies, 6 runs (16 atoms, 24 k-points): from 12 s (bands at 40 k-points) to 32 s (bands at 320 k-points) on 16 vCPUs (AMD EPYC), summing to 2.1 min.", "BoltzTraP2, band interpolation and Boltzmann transport (16 atoms, 6 bands, 495 irreducible k-points): 31 s on 4 vCPUs (AMD EPYC).", "Together these used 36 vCPU-minutes."]}}